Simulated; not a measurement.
{"formula": "W6Fe6C", "space_group": "Fd-3m", "property": "magnetic ground state among collinear orders", "method": {"name": "r²SCAN", "program": "dft", "known_error": "On metals of V to Ni other than oxides and halides in our tests, it told rightly whether a magnet has a net moment or is an antiferromagnet in 82 of 96, made strong magnets' net moments 14% too large on average, and gave moments to 13 of 22 that have no magnetic order. Its competing phases and elements may have used one too. Put on one zero, their energies agreed within 0.13 meV per atom in nine of ten, but about one magnetic run in fifty ended in another state."}, "notes": ["The moments are spins alone, and a site's is that within a sphere whose radius is about 0.4 of its atom's shortest bond.", "A label such as Fe1 counts that element's sites, in the structure's order.", "The values with spin–orbit coupling rest on a further run, with no atom moved and the spins started along c. All the others leave it out.", "The polarisation is averaged over about 0.1 eV.", "Moments that are too large can reverse the polarisation's sign, as they do in iron.", "r²SCAN puts the magnetic metals Cr, Fe and Co too low in energy beside many of their compounds, so one that has been made can seem unstable, most of all where that element is among its competing phases.", "In our tests r²SCAN made most magnetic metals' net moments too large, a few by over half. A weak moment can be several times too large, and even a large one may not be real."], "caution": "Some of these results are doubtful; see the notes after them.", "structure": {"origin_choice": 2, "cell": {"a": 11.018}, "sites": [["W", "48f", 0.4301, 0.125, 0.125], ["Fe", "16c", 0, 0, 0], ["Fe", "32e", 0.2065, 0.2065, 0.2065], ["C", "8b", 0.375, 0.375, 0.375]], "relaxed_in": "r²SCAN", "starting_structure": "a measured one from the Crystallography Open Database"}, "values": {"magnetic_order": "ferromagnetic", "kind_of_order_is_decided_in_this_method": true, "net_moment_μB_per_formula_unit": 14.07, "magnetisation_T": 0.98, "site_moments_μB": {"Fe1": 2.32, "Fe2": 2.59}, "spin_polarisation_at_fermi_level_percent": 17, "with_spin_orbit": {"sizes_of_spin_moments_μB": {"Fe": {"from": 2.32, "to": 2.58}}, "net_spin_moment_μB_per_formula_unit": 13.99}, "without_it_on_the_same_k_points": {"sizes_of_spin_moments_μB": {"Fe": {"from": 2.32, "to": 2.59}}, "net_spin_moment_μB_per_formula_unit": 14.12}, "list_of_orders": [{"order": "parallel spins", "energy_meV_per_magnetic_atom": 0}, {"order": "spins opposed in half of the Fe1–Fe2 pairs at 2.37 Å, none of the Fe2–Fe2 pairs at 2.54 Å and 2/3 of the Fe1–Fe1 pairs at 3.90 Å", "energy_meV_per_magnetic_atom": 111}, {"order": "spins opposed in half of the Fe1–Fe2 pairs at 2.37 Å, none of the Fe2–Fe2 pairs at 2.54 Å and none of the Fe1–Fe1 pairs at 3.90 Å", "energy_meV_per_magnetic_atom": 117}, {"order": "spins opposed in all of the Fe1–Fe2 pairs at 2.37 Å, none of the Fe2–Fe2 pairs at 2.54 Å and none of the Fe1–Fe1 pairs at 3.90 Å", "energy_meV_per_magnetic_atom": 211}]}, "ground_state": {"method": "r²SCAN", "program": "dft", "energy_above_hull_meV_per_atom": 76}, "notes_on_the_results": {"notes": ["By their coarse meshes of k-points, the list's energies can be several meV off.", "This is the lowest state found from 15 collinear starts. The list's distances and energies, per Fe, are from rougher runs with fewer k-points, on the structure relaxed from parallel spins. With the two compared states relaxed and with the full k-points, the best other state lies 104 meV per Fe higher. The list leaves out further states, from +159 up."]}}